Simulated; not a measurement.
{"formula": "La2O2S", "space_group": "P-3m1", "property": "vacancy", "of": {"defect": "La vacancy", "charge": 0}, "method": {"name": "r²SCAN supercell, relaxed in a fixed cell", "program": "dft", "known_error": "In 25 pure metals the vacancy's energy was 0.3 eV from the measured one on average and up to 1.1 eV off, and five vacancies other than O's in compounds with a gap were 0.2 to 1.1 eV too low; no alloy or metallic compound was checked, and of magnetic compounds only two oxides, whose O vacancies were 0.3 and 0.9 eV too high."}, "notes": ["It is in a supercell of 60 atoms that repeats every 10.7 Å.", "In the compound the chemical potential of La is at most its element's, and wherever it is lower, the vacancy costs less by as much.", "Only the neutral defect was calculated, though in a crystal with a gap a charged one may cost less.", "The remaining notes are on the crystal's structure and ground state.", "The gap in r²SCAN is typically 20 to 30% too narrow, by our tests."], "caution": "Some of these results are doubtful; see the notes after them.", "values": {"formation_energy_with_its_atom_put_in_its_element_eV": 11.5, "the_same_with_no_atom_moved_eV": 14.07, "element_as": "double hcp La (space group P6_3/mmc)", "change_of_net_moment_muB": 1.0}, "structure": {"cell": {"a": 4.059, "c": 6.963}, "sites": [["La", "2d", "1/3", "2/3", 0.2807], ["O", "2d", "1/3", "2/3", 0.6277], ["S", "1a", 0, 0, 0]], "relaxed_in": "r²SCAN", "starting_structure": "a measured one from the Crystallography Open Database"}, "ground_state": {"method": "r²SCAN", "program": "dft", "energy_above_hull_meV_per_atom": 0, "magnetic_order": "none"}, "notes_on_the_results": {"notes": ["Relaxing moves the nearest atoms: 4 O by between 0.13 Å inwards and 0.49 Å outwards. The distances that shorten by 0.4 Å or more, to under 3.6 Å, are 1 O–S from 3.49 to 1.65 Å, 1 S–S from 4.06 to 2.88 Å and 1 O–S from 4.96 to 3.42 Å. One further S atom moves by 2.1 Å.", "The crystal's gap in r²SCAN is 3.38 eV, and the vacancy leaves 2.0 electrons in it, about 0.4 eV above the valence band, and 1.0 empty states in it, about 1.6 eV above the valence band. Further filled levels lie up to about 0.1 eV above the valence band.", "Many real oxides, nitrides and halides trap a hole on one or two anions beside a cation's vacancy, and a functional without exact exchange tends to spread it. So such a vacancy's empty levels may lie much deeper in the gap, and nothing here shows that it is a shallow acceptor.", "A learned potential (PET-OMat) gave DFT its first guess. It also pushed the atoms around this vacancy to look for other minima, and the lowest that it reached in that way led DFT to a higher form. Six further starting structures for DFT had a new bond between two of the vacancy's anions, or one anion moved into the empty site. One of the first kind gave the lowest form. Also relaxed: the same site from a pushed guess, 0.13 eV higher (its largest move is S's 2.02 Å, its shortest new contact is S–S at 2.06 Å and its highest filled level lies about 0.4 eV above the valence band); the same site from its first guess, 1.07 eV higher (its largest move is O's 0.42 Å); the same site from a starting structure with bonded anions, 1.60 eV higher (its largest move is O's 1.51 Å and its shortest new contact is O–O at 1.34 Å)."]}, "run_times": {"this_property": ["The learned potential PET-OMat, relaxations of a supercell with a vacancy (59 atoms, 1 defect position): 22 s on 16 vCPUs (Intel Xeon).", "r²SCAN relaxation in a fixed cell, 19 runs (9 k-points): from 28 s (59 atoms, 7 steps) to 2.1 min (59 atoms, spin-polarised, 9 steps) on 16 vCPUs, summing to 22 min.", "r²SCAN single point, 22 runs (59 atoms, spin-polarised): from 33 s (9 k-points) to 1.9 min (3×3×3 k-mesh) on 16 vCPUs (AMD EPYC), summing to 19 min.", "r²SCAN single point, 2 runs (5 atoms): 6 s (108 k-points) and 8 s (324 k-points) on 4 vCPUs (AMD EPYC).", "Together these used 11 vCPU-hours.", "Its runs, timed or not, include those on the perfect crystal, but not any shared ones behind its element's energy."]}}